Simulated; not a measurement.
{"formula": "Zn2Sn2As3P", "space_group": "C2", "property": "point defect", "of": {"defect": "As on P's site"}, "method": {"name": "r²SCAN+rVV10 supercell at one k-point, searched from several starting structures in PBEsol, corrected for its size, and set against HSE06's band edges", "program": "VASP 6.6.1, with our DFT code for the band edges and the permittivity, and pydefect 0.10.1 for the correction", "known_error": "This sort of defect wasn't checked systematically, but donors' levels deeper than 0.1 eV were 0.4 eV from measured ones on average, and anion vacancies' 0.6 eV; formation energies were 0.5 eV off for Schottky and Frenkel pairs, nearly all in halides, and a like calculation of neutral oxygen vacancies was 0.8 eV off."}, "notes": ["Charges from +2 to −2 were calculated, in a supercell of 48 atoms whose images lie 10.8 Å apart. There, at one mean-value k-point, away from Γ, VASP relaxed 14 defect structures with PBEsol, and then, with r²SCAN+rVV10, the best at each charge that the defect held. A relaxation stops, often at its first step in the second functional, once it is predicted to gain under 4 meV more in the first or 8 meV in the second, and that gain is counted. One that runs out of steps may have up to 50 meV left. The size correction (after Kumagai and Oba) uses a static permittivity of 14.5 to 15.1 by axis.", "An electron that might trap itself beside it wasn't sought. Only the nearest neighbours are listed, so longer bonds may be left out."], "caution": "Some of these results are doubtful; see the notes after them.", "values": {"host_band_gap_eV": 0.97, "stable_charges": [0], "transition_levels": [], "formation_energy_with_fermi_level_at_valence_band_top_eV": {"0": -0.01}, "formation_energy_with_fermi_level_in_mid_gap_eV": -0.01, "growth_for_these_energies": {"favours_the_defect": "most", "chemical_potentials_from_elements_at_0_K_eV": {"As": -0.05, "P": -0.09}, "in_equilibrium_with": ["solid ZnSnAs₂ from the Materials Project"]}}, "structure": {"cell": {"a": 12.968, "b": 5.792, "c": 5.775, "beta": 116.44}, "sites": [["Zn", "4c", 0.1206, 0, 0.8604], ["Sn", "4c", 0.1244, 0.4877, 0.3776], ["As", "2a", 0, 0.7662, 0], ["As", "4c", 0.2499, 0.7416, 0.7769], ["P", "2b", 0, 0.2252, 0.5]], "relaxed_in": "r²SCAN+rVV10", "starting_structure": "a calculated one from the Open Quantum Materials Database"}, "ground_state": {"method": "r²SCAN+rVV10", "program": "our DFT code", "energy_above_hull_meV_per_atom": 2, "magnetic_order": "none"}, "notes_on_the_results": {"notes": ["Aligned by the mean electrostatic potential, HSE06's valence-band top lies 0.19 eV below r²SCAN+rVV10's, and its conduction-band bottom 0.21 eV above r²SCAN+rVV10's, whose gap is 0.57 eV with the supercell's settings. These values leave out spin–orbit coupling, which narrows the ground state's gap by 0.07 eV. Unless it is said below, a deep level stays put while those edges move, so its depth changes by that edge's shift.", "The defect is neutral at every Fermi level, with no level in the gap.", "At a charge of 0, it has 2 Zn at 2.44 Å and 2 Sn at 2.60 Å, where P had 2 Zn at 2.36 Å and 2 Sn at 2.54 Å.", "These energies put the crystal 2 meV per atom above its competing phases of other formulas, which is within the functional's error, so it is taken as level with them, which narrows the chemical potentials' range or fixes them.", "With the Fermi level at the valence-band top, the formation energy is 4.03 eV at a charge of −2. By these runs that charge is never stable, and in a larger cell the defect may not keep it.", "When neutral it costs about nothing, so it mixes freely with the host.", "The remaining notes are on the crystal's structure and ground state.", "At its size, the gap in r²SCAN+rVV10 is typically 20 to 40% too narrow, by our tests, and can be under half the real one."]}, "run_times": {"this_property": ["Our DFT code, r²SCAN single point, 2 runs (8 atoms): 11 s (48 k-points) and 22 s (200 k-points) on 4 vCPUs (AMD EPYC).", "Our DFT code, r²SCAN single point with band energies (8 atoms, 135 k-points, bands at 172 k-points): 15 s on 16 vCPUs (AMD EPYC).", "Our DFT code, r²SCAN single point with band energies, 2 runs (8 atoms): 12 s (5×5×5 k-mesh, bands at 4 k-points) and 19 s (135 k-points, bands at 5 k-points) on 4 vCPUs (AMD EPYC).", "Our DFT code, HSE06 single point with band energies (8 atoms, 75 k-points, bands at 3 k-points): 1.9 min on 16 vCPUs (AMD EPYC).", "Our DFT code, r²SCAN DFPT Γ-point phonons, permittivity and Born charges with their ground state (8 atoms, 200 k-points, further k-points of its own for the field's response): 3.7 min on 16 vCPUs (AMD EPYC).", "pydefect, finite-size charge corrections, 14 runs: 2 to 3 s each on 4 vCPUs, summing to 38 s.", "Its runs, timed or not, include those on the perfect crystal, and any on an element, but not those behind its hull of competing phases."]}}